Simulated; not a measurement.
{"formula": "K3Ce2AcS6", "space_group": "C2/m", "property": "relaxed structure and formation energy", "method": {"name": "r²SCAN+rVV10", "program": "dft", "known_error": "On compounds with a large volume per atom in our tests, it missed measured formation enthalpies by 0.06 eV per atom and volumes by 1.7% on average."}, "notes": ["A learned potential took the relaxation's first steps, and DFT finished it. No distortion of lower symmetry was looked for, except any that an order of spins or orbitals brings, so the crystal may be unstable against one.", "The values with spin–orbit coupling rest on a further run, with no atom moved and the spins started along c. All the others leave it out.", "The hull is built from a list of measured and predicted phases of these elements, in the same method. Most of those were relaxed by a learned potential and then loosely by DFT, which in a few left the potential's cell as it was.", "A label such as K1 counts that element's sites, in the structure's order.", "The formation energy is relative to bcc K, fcc Ce, fcc Ac and orthorhombic S₈.", "Our list of phases has no other structure of this formula, so none was compared.", "r²SCAN leaves the 4f electron of trivalent Ce at the Fermi level, which can make an insulator a metal. A partly filled 4f shell has several states in r²SCAN, and a calculation can end in one that is up to 0.1 eV per atom above the lowest.", "Actinium has no stable isotope, so this crystal is radioactive.", "r²SCAN+rVV10 can choose the wrong magnetic order, or give one to a crystal that really has none.", "The moment on Ce is the spin alone, without the orbital moment, which opposes the spin and is usually larger."], "caution": "Some of these results are doubtful; see the notes after them.", "structure": {"cell": {"a": 7.419, "b": 12.852, "c": 7.678, "beta": 108.81}, "sites": [["K", "2a", 0, 0, 0], ["K", "4g", 0, 0.3337, 0], ["Ce", "4h", 0, 0.1667, 0.5], ["Ac", "2d", 0, 0.5, 0.5], ["S", "4i", 0.2276, 0, 0.7132], ["S", "8j", 0.2427, 0.3282, 0.7125]], "relaxed_in": "r²SCAN+rVV10", "before_relaxation": {"source": "a calculated one from the Alexandria database", "space_group": "C2/m", "cell": {"a": 7.439, "b": 12.887, "c": 7.785, "beta": 108.59}, "sites": [["K", "2a", 0, 0, 0], ["K", "4g", 0, 0.3334, 0], ["Ce", "4h", 0, 0.1667, 0.5], ["Ac", "2d", 0, 0.5, 0.5], ["S", "4i", 0.2254, 0, 0.709], ["S", "8j", 0.2416, 0.3278, 0.7082]]}}, "values": {"formation_energy_eV_per_atom": -2.156, "energy_above_hull_meV_per_atom": 4, "cohesive_energy_eV_per_atom": 4.97, "band_gap_eV": 1.01, "gap_is_direct": true, "least_direct_gap_eV": 1.01, "density_g_per_cm3": 3.92, "volume_Å3_per_atom": 28.87, "magnetic_order": "antiferromagnetic", "kind_of_order_is_decided_in_this_method": false, "net_moment_μB_per_formula_unit": 0.0, "formation_energy_with_spin_orbit_eV_per_atom": -2.154, "band_gap_with_spin_orbit_eV": 0.97, "dimensions_of_bonding": 3, "is_polar": false, "nearest_neighbours_Å": {"Ce–S": 2.88, "Ac–S": 2.98, "K–S": 3.18}, "neighbours": {"K1": "6 S (2 at 3.18 and 4 at 3.27 Å) [KS₆ octahedron, angles 82 to 98°]", "K2": "6 S (2 at 3.18, 2 at 3.26 and 2 at 3.27 Å) [KS₆ octahedron, angles 82 to 98°]", "Ce": "6 S (4 at 2.88 and 2 at 2.89 Å) [CeS₆ octahedron, angles 84 to 94°]", "Ac": "6 S at 2.98 Å [AcS₆ octahedron, angles 84 to 96°]", "S1": "2 Ce at 2.89 Å, 1 Ac at 2.98 Å and 3 K (1 at 3.18 and 2 at 3.26 Å)", "S2": "2 Ce at 2.88 Å, 1 Ac at 2.98 Å and 3 K (1 at 3.18 and 2 at 3.27 Å)"}, "lowest_mixture_of_other_formulas": [{"formula": "KCeS2", "space_group": "R-3m", "share_of_atoms": 0.667, "formation_energy_eV_per_atom": -2.144, "structure_is_from": "the Materials Project"}, {"formula": "KAcS2", "space_group": "R-3m", "share_of_atoms": 0.333, "formation_energy_eV_per_atom": -2.193, "structure_is_by_analogy": true}], "energy_above_that_mixture_meV_per_atom": 4}, "notes_on_the_results": {"notes": ["The lowest orders that were compared lie within 1 meV per magnetic atom of each other, so in this method the crystal would order only below about 10 K, if at all, unless other pairs of spins couple more strongly.", "Through its 6 S, Ce shares edges with 3 Ce and 3 Ac. Through its 6 S, Ac shares edges with 6 Ce. That count leaves out K.", "The magnetic order is undecided, since the lowest states are too close to rank with confidence.", "The gap depends on the order: in r²SCAN+rVV10 and on the same k-points, another state, with a net moment of 2.0 μB per formula unit, has a gap that is 0.11 eV narrower.", "The band gap is direct, at the zone-boundary point k = (0, 1, 0). The valence bands are as high at Γ, to within 0.01 eV. Here k is in the reciprocal axes of the conventional cell.", "Beside the open 4f shell of trivalent Ce, the gap in r²SCAN+rVV10 usually opens at the 4f levels, and one of this size was typically a third of HSE06's in our tests."]}, "run_times": {"relaxation_and_ground_state": ["The learned potential PET-MAD, first guess at the structure, which DFT may not use (12 atoms): 12 s on 4 vCPUs (AMD EPYC).", "r²SCAN+rVV10 single point, 2 runs (12 atoms): 37 s (4×4×4 k-mesh, light settings) and 93 s (3×3×3 k-mesh, spin-polarised) on 4 vCPUs (Intel Xeon).", "r²SCAN+rVV10 single point, 13 runs (spin-polarised): from 15 s (12 atoms, 4×4×4 k-mesh, light settings) to 1.8 min (12 atoms, 192 k-points) on 16 vCPUs, summing to 10 min.", "r²SCAN+rVV10 relaxation (12 atoms, 63 k-points, spin-polarised, 7 steps): 82 s on 16 vCPUs (AMD EPYC).", "r²SCAN+rVV10 single point with band energies, 3 runs (12 atoms, spin-polarised): from 49 s (3×3×3 k-mesh, bands at 10 k-points) to 2.5 min (5×5×5 k-mesh, bands at 77 k-points) on 16 vCPUs, summing to 4.2 min.", "r²SCAN+rVV10+SOC single point with band energies (12 atoms, 3×3×3 k-mesh, bands at 10 k-points): 73 s on 16 vCPUs (AMD EPYC).", "Together these used 4.7 vCPU-hours."]}}